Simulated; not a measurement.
{"material": "amorphous Zr₄₇Mg₃₀Ti₂₃ oxide", "family": "amorphous high-κ oxides", "design": {"base": "Zr", "second": "Mg", "second_percent": 30, "third": "Ti", "third_percent": 23, "fourth": null, "fourth_percent": 0, "nitrogen": 0}, "nominal_atomic_percent": {"Mg": 11.11, "O": 62.96, "Ti": 8.52, "Zr": 17.41}, "method": "One cell of this glass, which learned potentials quenched from the melt and DFT then relaxed. One cell's values scatter about the glass's. Springs kept the hot anions from pairing. So fast a quench leaves more disorder than a real glass has, and the composition may really crystallise or unmix. VASP then calculated the cells in r²SCAN+rVV10 at one k-point, without spin. A cell counts as relaxed if no force is over 0.15 eV/Å. A learned potential proposes how the ions follow a strain or a field, and directions in which it slides are pinned. That can leave one cell's modulus a fifth too high. The moduli are Voigt's averages, an upper bound. Neighbours are counted within 1.32 times the cation's usual distance to its three nearest anions, and their means are over the cations. The mean bond length averages each kind of bond's median. The formation energy is from the elements' crystals and molecules, whose runs had their own cutoff and k-meshes, with no correction. The electrons' responses are plain r²SCAN's. The spectrum is of independent electrons on a finer mesh, with the empty bands raised by HSE06's shift. Tauc's line is fitted where α is 30,000 to 200,000 per cm, and no gap is given where it ends well below the cells' lowest transitions. The index is at 633 nm, from ε∞ in a finite field, with that spectrum's dispersion.", "check_against_measurements": {"summary": "Against measurements on dense films and bulk glasses of oxides and oxynitrides, this method's mean error, and its root-mean-square error in a change, were: density 1% low and 5% (45 cases); Young's modulus 18% low and 21% (29 cases); index 1% high and 3% (34 cases); dielectric constant κ 3% low and 37% (76 cases); Tauc gap 13% low and 23% (31 cases, and 1 with no value). Over amorphous materials of all sorts, they were 1% high and 2% for 50 bond lengths, and 1% high and 13% for 53 coordination numbers. No formation energy or thermal conductivity was compared.", "properties": {"density": {"bar": "met", "least_change_taken_as_resolved": "12%"}, "Young's modulus": {"bar": "missed, with an error in a change of 21% (23% among films), against a bar of 11% and 64% for predicting no change", "least_change_taken_as_resolved": "26%"}, "refractive index": {"bar": "missed, with an error in a change of 4.1% among films, against a bar of 3.5% and 19% for predicting no change", "least_change_taken_as_resolved": "7%"}, "dielectric constant κ": {"bar": "missed, with an error in a change of 37% (45% among films), against a bar of 15% and 90% for predicting no change", "least_change_taken_as_resolved": "57%"}, "Tauc gap": {"bar": "missed, with an error in a change of 23%, against a bar of 9% and 39% for predicting no change", "least_change_taken_as_resolved": "26%"}, "mean bond length": {"bar": "missed, with an error in a change of 2.7% among films, against a bar of 2% and 22% for predicting no change", "least_change_taken_as_resolved": "4%"}, "mean coordination number": {"bar": "missed, with an error in a change of 13% (15% among films), against a bar of 10% and 69% for predicting no change", "least_change_taken_as_resolved": "17%"}}}, "known_limit": "In the comparison with measurements, five of nine films with much La or Zr had a calculated κ of 1.6 to 1.8 times the measured one, though two of LaLuO₃ had a third too little. So a rise in κ that comes from adding either may not be real.", "atoms_in_the_cell": {"Mg": 11, "O": 61, "Ti": 8, "Zr": 17}, "density_g_per_cm3": 4.656, "youngs_modulus_gpa": 140.358, "mean_coordination": 5.861, "mean_bond_length_angstrom": 2.074, "formation_energy_ev_per_atom": -3.403, "bulk_modulus_gpa": 121.203, "shear_modulus_gpa": 53.695, "failures": [], "structure_from_the_learned_potential": {"cubic_cell_side_angstrom": 10.431, "positions_angstrom": {"Mg": [[0.636, 8.69, 4.614], [9.146, 0.608, 6.215], [0.013, 5.524, 3.142], [4.759, 8.594, 5.168], [2.203, 5.369, 8.606], [1.702, 3.166, 3.653], [10.277, 0.703, 0.573], [6.485, 0.414, 3.562], [5.281, 4.797, 10.18], [7.581, 8.164, 4.576], [5.275, 8.181, 2.006]], "O": [[0.208, 7.143, 1.419], [3.341, 7.381, 1.592], [9.51, 9.752, 7.699], [2.032, 9.233, 3.193], [1.077, 4.516, 10.127], [1.825, 4.638, 2.328], [1.264, 1.904, 0.013], [0.521, 0.178, 5.166], [8.562, 1.515, 4.519], [6.687, 4.185, 1.165], [4.494, 10.355, 8.85], [5.386, 2.026, 4.416], [9.042, 5.669, 5.738], [3.525, 4.334, 9.543], [2.193, 2.083, 8.195], [5.676, 4.2, 6.5], [7.143, 4.183, 3.708], [3.449, 2.32, 2.528], [2.675, 2.355, 5.225], [8.562, 6.776, 3.303], [0.406, 4.74, 7.677], [10.296, 9.77, 1.934], [6.374, 3.37, 9.224], [1.105, 1.389, 3.014], [5.635, 8.692, 0.136], [6.91, 9.146, 8.182], [5.765, 6.371, 2.622], [4.524, 8.274, 7.184], [7.38, 1.087, 7.351], [1.371, 6.401, 4.217], [10.401, 3.832, 4.233], [7.312, 6.138, 7.912], [8.5, 9.143, 10.286], [3.256, 5.672, 6.904], [3.576, 10.305, 5.458], [9.235, 9.202, 4.039], [9.238, 1.492, 9.505], [5.259, 6.613, 9.176], [3.65, 7.194, 4.592], [9.196, 4.687, 1.807], [6.881, 0.895, 10.032], [3.192, 9.69, 0.332], [6.35, 9.77, 5.265], [6.209, 7.108, 5.451], [4.953, 1.917, 7.048], [6.259, 1.684, 1.872], [0.012, 1.922, 6.949], [3.824, 1.764, 0.006], [8.272, 3.597, 6.989], [7.03, 9.056, 2.64], [8.965, 4.025, 9.599], [4.66, 10.093, 2.611], [2.128, 9.937, 7.961], [2.149, 7.368, 9.236], [9.555, 6.914, 8.855], [4.242, 4.586, 1.517], [0.858, 9.713, 10.044], [1.156, 7.949, 6.438], [7.897, 6.723, 0.747], [9.021, 1.595, 1.841], [4.184, 4.385, 4.219]], "Ti": [[6.578, 2.882, 7.59], [2.319, 6.715, 5.734], [9.052, 5.366, 7.428], [7.397, 5.597, 2.404], [4.43, 3.046, 5.539], [9.912, 0.663, 3.387], [2.49, 0.695, 9.509], [8.177, 10.401, 8.938]], "Zr": [[9.862, 5.554, 0.177], [5.368, 3.342, 2.702], [5.443, 6.229, 6.941], [5.155, 0.352, 0.556], [1.679, 8.603, 1.312], [3.073, 0.535, 3.566], [1.833, 0.949, 6.516], [5.587, 10.391, 7.067], [0.202, 2.906, 8.686], [4.005, 8.32, 9.184], [2.653, 3.471, 0.648], [7.831, 2.572, 0.476], [8.662, 3.61, 4.928], [3.359, 5.89, 2.919], [7.242, 7.552, 9.421], [0.539, 8.514, 8.39], [8.775, 8.404, 1.957]]}}, "structure_relaxed_by_dft": {"cubic_cell_side_angstrom": 10.425, "positions_angstrom": {"Mg": [[0.645, 8.713, 4.614], [9.148, 0.609, 6.212], [0.011, 5.501, 3.13], [4.766, 8.582, 5.162], [2.207, 5.361, 8.601], [1.693, 3.168, 3.663], [10.25, 0.685, 0.553], [6.49, 0.426, 3.565], [5.276, 4.797, 10.175], [7.586, 8.17, 4.577], [5.268, 8.175, 2.008]], "O": [[0.219, 7.129, 1.435], [3.337, 7.373, 1.593], [9.495, 9.742, 7.685], [2.04, 9.217, 3.2], [1.074, 4.499, 10.112], [1.809, 4.614, 2.313], [1.249, 1.885, 0.02], [0.547, 0.187, 5.163], [8.554, 1.517, 4.525], [6.679, 4.201, 1.169], [4.497, 10.345, 8.839], [5.397, 2.035, 4.419], [9.02, 5.665, 5.737], [3.531, 4.324, 9.534], [2.189, 2.088, 8.201], [5.697, 4.203, 6.492], [7.147, 4.188, 3.704], [3.452, 2.319, 2.53], [2.684, 2.344, 5.211], [8.566, 6.777, 3.298], [0.403, 4.742, 7.667], [10.309, 9.765, 1.931], [6.372, 3.361, 9.232], [1.113, 1.392, 3.014], [5.631, 8.685, 0.141], [6.898, 9.142, 8.175], [5.75, 6.37, 2.626], [4.519, 8.257, 7.169], [7.366, 1.092, 7.344], [1.403, 6.314, 4.217], [10.379, 3.816, 4.227], [7.31, 6.15, 7.907], [8.504, 9.152, 10.284], [3.257, 5.652, 6.895], [3.608, 10.303, 5.473], [9.236, 9.215, 4.035], [9.226, 1.492, 9.491], [5.257, 6.609, 9.166], [3.647, 7.195, 4.592], [9.183, 4.687, 1.798], [6.877, 0.892, 10.033], [3.187, 9.682, 0.324], [6.356, 9.763, 5.258], [6.223, 7.098, 5.437], [4.945, 1.931, 7.045], [6.253, 1.692, 1.873], [0.012, 1.922, 6.946], [3.81, 1.749, 0.002], [8.275, 3.596, 7.01], [7.027, 9.045, 2.635], [8.954, 4.031, 9.596], [4.658, 10.091, 2.612], [2.13, 9.93, 7.954], [2.145, 7.357, 9.218], [9.553, 6.915, 8.861], [4.232, 4.586, 1.515], [0.849, 9.698, 10.029], [1.146, 7.936, 6.415], [7.899, 6.727, 0.749], [9.012, 1.586, 1.836], [4.176, 4.39, 4.222]], "Ti": [[6.572, 2.881, 7.593], [2.321, 6.699, 5.729], [9.041, 5.371, 7.433], [7.387, 5.609, 2.403], [4.438, 3.054, 5.538], [9.911, 0.674, 3.379], [2.471, 0.688, 9.509], [8.158, 10.407, 8.929]], "Zr": [[9.866, 5.562, 0.173], [5.366, 3.351, 2.703], [5.444, 6.229, 6.934], [5.147, 0.354, 0.56], [1.682, 8.596, 1.311], [3.073, 0.537, 3.582], [1.841, 0.965, 6.524], [5.562, 10.387, 7.05], [0.193, 2.91, 8.685], [3.998, 8.317, 9.175], [2.651, 3.457, 0.644], [7.829, 2.587, 0.479], [8.645, 3.609, 4.94], [3.341, 5.879, 2.922], [7.227, 7.565, 9.425], [0.535, 8.507, 8.372], [8.774, 8.407, 1.949]]}}, "run_times": ["melt and quench on the learned potential PET-MAD-S 1.6 (with VASP's single points, to correct its pressure), 6 runs (97 to 100 atoms): 5,232 to 6,647 s each on 4 vCPUs (AMD EPYC).", "r²SCAN+rVV10 relaxation in VASP, 6 runs (97 to 100 atoms): 286 to 2,197 s each on 16 vCPUs (AMD EPYC, Intel Xeon).", "r²SCAN response to a field in VASP, 4 runs (97 to 100 atoms): 1,408 to 1,925 s each on 16 vCPUs (AMD EPYC).", "r²SCAN+rVV10 force constants in VASP, 4 runs (97 to 100 atoms): 672 to 943 s each on 16 vCPUs (AMD EPYC).", "r²SCAN+rVV10 elastic constants in VASP, 6 runs (97 to 100 atoms): 944 to 1,512 s each on 16 vCPUs (AMD EPYC, Intel Xeon).", "HSE06 levels in VASP, 4 runs (97 to 100 atoms): 258 to 311 s each on 16 vCPUs (AMD EPYC).", "r²SCAN optical spectrum in VASP, 4 runs (97 to 100 atoms): 739 to 1,070 s each on 16 vCPUs (AMD EPYC, Intel Xeon)."]}